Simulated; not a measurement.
{"formula": "CuScGeSe3", "space_group": "Cmcm", "property": "refractive index and optical absorption", "method": {"name": "r²SCAN by independent particles, moved to HSE06's gap, without excitons, local fields, phonons or spin–orbit coupling", "program": "dft", "known_error": "In our tests on 54 crystals with direct gaps over 1.2 eV, it missed the refractive index measured below the gap by 3% on average, while Abbe numbers were about a quarter too high, and absorption near the edge was often only half the measured."}, "notes": ["Local fields would lower the index and the absorption most for light polarised perpendicular to its layers. In our tests on four layered semiconductors, that index less the one within the layers was 0.2 to 0.6 too high, so a large birefringence may be half the real one, and a small one many times too small or of the wrong sign.", "The onsets share the error of HSE06's gap. In our tests on 80 compounds of Cu or Ag, HSE06 missed the measured gap by 0.35 eV on average, and was usually too narrow.", "Coordinates of k are in the reciprocal axes of the conventional cell.", "The remaining notes are on the crystal's structure and ground state.", "r²SCAN puts Cu's and Ag's filled d levels too high, so such a compound's gap is typically 0.6 to 1.1 eV too narrow, and can close."], "caution": "Some of these results are doubtful; see the notes after them.", "values": {"refractive_index_at_long_wavelengths": 3.44, "electronic_permittivity": 11.9, "refractive_index_at_589_nm": 4.27, "refractive_index_at_589_nm_by_polarisation": {"along a": 4.84, "along b": 3.54, "along c": 4.35}, "birefringence_at_long_wavelengths": 0.486, "birefringence_at_589_nm": 1.299, "abbe_number": null, "onset_of_direct_absorption_at_1_per_μm_eV": 1.45, "onset_above_band_gap_eV": 0.88, "onset_of_direct_absorption_at_10_per_μm_eV": 2.1, "direct_absorption_at_589_nm_per_μm": 10, "efficiency_of_an_ideal_solar_cell_0.5_μm_thick_by_direct_absorption_percent": 11.4}, "structure": {"cell": {"a": 3.781, "b": 13.653, "c": 10.18}, "sites": [["Cu", "4c", 0, 0.4621, 0.25], ["Sc", "4a", 0, 0, 0], ["Ge", "4c", 0, 0.8138, 0.25], ["Se", "4c", 0, 0.0737, 0.25], ["Se", "8f", 0, 0.361, 0.0542]], "relaxed_in": "r²SCAN", "starting_structure": "a calculated one from the Open Quantum Materials Database"}, "ground_state": {"method": "r²SCAN", "program": "dft", "energy_above_hull_meV_per_atom": 140, "magnetic_order": "none"}, "notes_on_the_results": {"notes": ["Every transition is moved up by 0.33 eV, which makes the least direct gap 0.69 eV, as in HSE06. The band gap in HSE06 is 0.57 eV, and without phonons nothing is absorbed between the two.", "The transition across r²SCAN's least direct gap, at the zone-boundary point k = (0, 1, 0), is weak: its Kane energy 2|p|²/m is 0.09 eV, as a mean over polarisations (0.26 along a, 0.00 along b and 0.00 along c). The first transition at that point whose mean Kane energy is 1 eV or more lies 1.95 eV higher.", "Direct absorption that is under 1 per μm, but can still matter in a thick piece, begins at the least direct gap of 0.69 eV.", "Some polarisation reaches 1 per μm at 0.72 eV, but from 1.08 to 1.40 eV none does, and only at 1.53 eV do they all. By axis, it is first reached at 0.72 eV along a, 1.53 eV along b and 1.41 eV along c. In between, the strongest absorption falls back to 0.51 per μm, at 1.24 eV.", "Up to 8 eV, the mean ε₂, smoothed by 0.1 eV, has peaks of 0.44 at 0.9 eV and 19 at 3.0 eV.", "Light of 589 nm lies above the direct gap, so the index there is the real part of a complex one, which we haven't tested and which can change fast with the wavelength. The mean index rises by 0.4216 from 656 to 486 nm, for an Abbe number of 7.8, which doesn't count, since the crystal absorbs at or near those wavelengths.", "Sunlight (AM1.5G) offers 63.8 mA/cm² above the band gap of 0.57 eV, of which a film 500 nm thick on a mirror, with no reflection at its front, absorbs 42.3 by direct transitions. With only the radiative loss of a perfect absorber with that gap, a film's efficiency would be 11.4%.", "A weaker band lies below the main absorption, and the onset at 1 per μm may be either's.", "The remaining notes are on the crystal's structure and ground state.", "The crystal's relaxation moved far from the starting structure."]}, "run_times": {"this_property": ["HSE06 single point with band energies, 2 runs (12 atoms, 81 k-points): 34 s (bands at 4 k-points) and 43 s (bands at 5 k-points) on 16 vCPUs (AMD EPYC).", "HSE06 single point (12 atoms, 81 k-points): 38 s on 16 vCPUs (AMD EPYC).", "r²SCAN single point with independent-particle optics (12 atoms, 144 k-points, 152 bands, k·p interpolation between the k-points): 2.0 min on 4 vCPUs (AMD EPYC).", "r²SCAN single point with independent-particle optics (12 atoms, 144 k-points, 1 k-point for the optics, 26 empty bands): 41 s on 4 vCPUs (AMD EPYC).", "Together these used 41 vCPU-minutes."]}}